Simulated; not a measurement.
{"formula": "RaFeCm2S5", "space_group": "I4cm", "property": "relaxed structure and formation energy", "method": {"name": "r²SCAN", "program": "dft", "known_error": "On compounds of Pa to Cm in our tests, with or without rVV10, it missed over 50 measured formation enthalpies by 0.07 to 0.08 eV per atom and 147 volumes by 2.2% on average."}, "notes": ["DFT took every step of the relaxation. No distortion of lower symmetry was looked for, except any that an order of spins or orbitals brings, so the crystal may be unstable against one.", "In our tests the cohesive energies of 22 transition metals missed by 0.4 eV per atom on average, and a compound carries its elements' errors in proportion.", "In our tests the cohesive energies of Th to Cm missed by up to 1 eV per atom.", "The density takes Cm's mass number as 247.", "A label such as S1 counts that element's sites, in the structure's order.", "Radium and curium have no stable isotopes, so this crystal is radioactive.", "r²SCAN can choose the wrong magnetic order, or give one to a crystal that really has none."], "caution": "Some of these results are doubtful; see the notes after them.", "values": {"formation_energy_eV_per_atom": -1.916, "cohesive_energy_eV_per_atom": 5.08, "band_gap_eV": 0.47, "gap_is_direct": false, "least_direct_gap_eV": 0.59, "density_g_per_cm3": 7.44, "volume_Å3_per_atom": 23.22, "magnetic_order": "ferrimagnetic", "kind_of_order_is_decided_in_this_method": true, "net_moment_μB_per_formula_unit": 10.0, "dimensions_of_bonding": 3, "is_polar": true, "nearest_neighbours_Å": {"Fe–S": 2.25, "Cm–S": 2.76, "Ra–S": 3.39}, "neighbours": {"Ra": "10 S (5 at 3.39 and 5 at 3.41 Å)", "Fe": "4 S (2 at 2.25 and 2 at 2.32 Å) [FeS₄, with angles of 88, 94 and 119°]", "Cm": "8 S at 2.76 to 3.06 Å", "S1": "4 Cm at 2.94 Å and 2 Ra at 3.39 and 3.41 Å", "S2": "1 Fe at 2.32 Å, 3 Cm (1 at 2.76 and 2 at 2.99 Å) and 2 Ra at 3.41 Å", "S3": "1 Fe at 2.25 Å, 3 Cm (1 at 2.78 and 2 at 3.06 Å) and 2 Ra at 3.39 Å"}, "shortest_distances_of_other_pairs_Å": {"Cm–Cm": 3.61, "Fe–Cm": 3.82, "Ra–Fe": 3.92}}, "structure": {"cell": {"a": 7.842, "c": 13.595}, "sites": [["Ra", "4a", 0, 0, 0], ["Fe", "4b", 0.5, 0, 0.0046], ["Cm", "8c", 0.1627, 0.6627, 0.2523], ["S", "4a", 0, 0, 0.251], ["S", "8c", 0.1447, 0.6447, 0.8814], ["S", "8c", 0.1488, 0.6488, 0.617]], "relaxed_in": "r²SCAN", "before_relaxation": {"source": "a guess, made by putting other elements into another crystal's structure, with its cell estimated from like compounds, by learned potentials and a fit to DFT's volumes", "space_group": "I4/mcm", "cell": {"a": 7.906, "c": 13.423}, "sites": [["Ra", "4a", 0, 0, 0.25], ["Fe", "4b", 0, 0.5, 0.25], ["Cm", "8h", 0.1619, 0.6619, 0], ["S", "4c", 0, 0, 0], ["S", "16l", 0.1476, 0.6476, 0.3661]]}}, "notes_on_the_results": {"notes": ["The crystal's relaxation began in space group I4/mcm with 18 atoms in the primitive cell, and didn't keep that symmetry.", "Through its 10 S, Ra shares faces with 8 Cm, edges with 4 Ra and 4 Fe, and corners with 2 Ra and 8 Cm. Through its 4 S, Fe shares edges with 4 Ra and 4 Cm, and corners with 4 Cm. Through its 8 S, Cm shares faces with 4 Ra and 5 Cm, edges with 2 Fe, and corners with 4 Ra, 2 Fe and 2 Cm.", "The formation energy is relative to bcc Ra, ferromagnetic bcc Fe, antiferromagnetic distorted double hcp Cm and orthorhombic S₈.", "No energy above the hull was calculated in this method.", "The band gap is indirect, from Γ to a point near k = (0.66, 0.34, 0). Both edges of the gap belong to the majority spin. The least direct gap within one spin lies at a point near k = (0.62, 0.38, 0). Here k is in the reciprocal axes of the conventional cell.", "Without a U, the gap in r²SCAN of a compound with moments on an open d shell can be several times too narrow.", "The d and f electrons can settle in several states here, and a plain start needn't reach the lowest. So after a first relaxation and search of the magnetic orders, the DFT code searched for it, on coarse settings and with no symmetry imposed. The r²SCAN structure and order were then found again, starting from that search's orbitals. A lower state may still exist, as in a larger cell. Each search of the orbitals was also tried with a negligible U, of 10⁻⁶ eV, which can change where it ends. The crystal isn't compared with competing phases, since their orbitals weren't searched in that way. The ground state wasn't run with spin–orbit coupling, since such a run can't be started from chosen orbitals here."]}, "run_times": {"relaxation_and_ground_state": ["r²SCAN single point, 24 runs (spin-polarised): from 51 s (18 atoms, 3×3×3 k-mesh) to 16 min (36 atoms, 32 k-points, light settings) on 4 vCPUs (Intel Xeon), summing to 1.9 h.", "r²SCAN single point, 20 runs (spin-polarised): from 27 s (18 atoms, 5×5×5 k-mesh, light settings) to 13 min (36 atoms, 128 k-points) on 16 vCPUs (Intel Xeon), summing to 40 min.", "r²SCAN relaxation, 4 runs (spin-polarised): from 2.9 min (18 atoms, 5×5×5 k-mesh, 6 steps) to 9.0 min (18 atoms, 75 k-points, 7 steps) on 16 vCPUs (Intel Xeon), summing to 26 min.", "r²SCAN relaxation, 4 runs (18 atoms, spin-polarised): from 5.3 min (5×5×5 k-mesh, 2 steps) to 39 min (75 k-points, 10 steps) on 4 vCPUs (Intel Xeon), summing to 69 min.", "r²SCAN search for the lowest filling of the orbitals, 6 runs (18 atoms, 2×2×2 k-mesh, spin-polarised, light settings): 57 s to 8.7 min each on 4 vCPUs (Intel Xeon), summing to 22 min.", "r²SCAN single point with band energies, 2 runs (18 atoms, 5×5×5 k-mesh, spin-polarised): 7.0 min (bands at 15 k-points) and 10 min (bands at 35 k-points) on 4 vCPUs (Intel Xeon).", "Together these used 33 vCPU-hours."]}}